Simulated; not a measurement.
{"formula": "Cu5Au2Zn2", "space_group": "C2", "property": "orbital make-up of the electronic states", "method": {"name": "r²SCAN, with Löwdin's projections of the states", "program": "our DFT code", "known_error": "In our tests on 61 crystals, our DFT code and VASP agreed within 0.05 eV on a centre and 1 point on a share nine times in ten, but another choice of orbitals often changes a share by 10 to 60% of itself, and typically moves a centre by 0.1 eV, or by 0.3 for an early metal's d and 0.7 for a metal's p."}, "notes": ["Our DFT code projects the states on free atoms' orbitals, made orthogonal by Löwdin's method, and our own script averages over energy, so counts and shares are approximate.", "A shell's centre is the mean energy of the middle 80% of its filled states, over all its element's atoms, and its marks are the means around their 10% and 90% points. Its count includes its share of the bonds, so a formally empty shell has one too.", "In our tests against measurement (in arXiv:1505.05245 and arXiv:2007.11150), r²SCAN put the d states of Zn and Cd 1.6 to 3.2 eV too high.", "Energies are from the Fermi level, and states are counted down to −12 eV, or −17 for Zn 3d. A shell may have gaps between its marks, so its centre is a mean and needn't be a level. Weight in a distant band can pull a mark far out, and the centre too.", "Densities of states are of both spins, and are converged to about 5%, except beside narrow peaks and in dips. Those at the Fermi level are averaged over about 0.1 eV, so beside a steep edge they take in its tail.", "These states are calculated without spin–orbit coupling, which would split Au 5d."], "caution": "Some of these results are doubtful; see the notes after them.", "values": {"filled_shells": {"Cu 3d": {"electrons_per_atom": 9.8, "centre_eV": -2.86, "lower_mark_eV": -4.4, "upper_mark_eV": -1.9}, "Au 5d": {"electrons_per_atom": 9.8, "centre_eV": -5.22, "lower_mark_eV": -6.8, "upper_mark_eV": -2.7}, "Zn 3d": {"electrons_per_atom": 10.0, "centre_eV": -7.81, "lower_mark_eV": -8.2, "upper_mark_eV": -6.8}}, "states_at_the_fermi_level_per_eV_per_atom": 0.26, "mean_states_per_eV_per_atom_in_ranges_from_the_fermi_level": {"−1.5 to 0 eV": 0.34, "−0.3 to 0 eV": 0.26, "0 to 0.3 eV": 0.27, "0 to 1.5 eV": 0.26}, "shares_at_the_fermi_level_percent": {"Cu 3d": 18, "Au 5d": 6, "Zn 3d": 1, "the rest": 76}, "states_at_the_fermi_level_per_eV_per_atom_of_its_element": {"Cu 3d": 0.084, "Au 5d": 0.068, "Zn 3d": 0.006}}, "structure": {"cell": {"a": 11.805, "b": 4.61, "c": 9.12, "beta": 104.52}, "sites": [["Cu", "4c", 0.061, 0.0111, 0.3803], ["Cu", "4c", 0.1099, 0.5022, 0.2778], ["Cu", "4c", 0.1656, 0.0248, 0.1665], ["Cu", "4c", 0.2239, 0.5, 0.0485], ["Cu", "4c", 0.2275, 0.672, 0.5558], ["Au", "2a", 0, 0.6769, 0], ["Au", "2b", 0, 0.5313, 0.5], ["Au", "4c", 0.1727, 0.1641, 0.6713], ["Zn", "4c", 0.0563, 0.1752, 0.8888], ["Zn", "4c", 0.1169, 0.6727, 0.7804]], "relaxed_in": "r²SCAN", "starting_structure": "a calculated one from the Alexandria database"}, "ground_state": {"method": "r²SCAN", "program": "our DFT code", "energy_above_hull_meV_per_atom": 34, "magnetic_order": "none"}, "notes_on_the_results": {"notes": ["Within 1.5 eV of the Fermi level the density of states, per eV and atom and averaged over about 0.1 eV, is highest (0.46) at the lower end of that range. Within 1.5 eV of the Fermi level it is lowest (0.24) at the upper end of that range.", "The rest of the states lies in shells that aren't named, such as most elements' outer s, or in no orbital, as between the atoms. At the Fermi level it is so large that the named shells are a poor description. Most metals' empty p shells aren't projected on, so their neighbours' counts and shares take in part of that weight."]}, "run_times": {"this_property": ["Our DFT code, r²SCAN single point with density of states (18 atoms, 256 k-points, 1,800-point k-mesh for the density of states): 7.0 min on 16 vCPUs (Intel Xeon)."]}}